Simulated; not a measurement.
{"formula": "Na3Tl4AgI8", "space_group": "R-3m", "property": "Bader charges", "method": {"name": "r²SCAN+rVV10, with Bader's analysis of the density", "program": "our DFT code", "known_error": "In our tests on over 100 crystals, our DFT code's and VASP's mean charges of an element differed by 0.01 e in the median, and by about 0.3 e at most, in perchlorates, where our DFT code's match a calculation with all the electrons."}, "notes": ["Sites are numbered by element in the order of the structure's list, and are given only where an element's atoms differ by 0.05 e or more.", "A Bader charge is not an oxidation state: in a salt it's usually smaller, and in an alloy it also counts how the atoms share the space.", "Our own script averages the atoms' charges, and gives any maximum of the density on a bond between two like atoms of a non-metal or metalloid to those atoms.", "The values leave out spin–orbit coupling.", "The remaining notes are on the crystal's structure and ground state.", "r²SCAN+rVV10 puts Cu's and Ag's filled d levels too high, so such a compound's gap is typically 1 to 2 eV too narrow, and can close.", "With spin–orbit coupling a gap in r²SCAN+rVV10 is usually too narrow, so it needn't be nearer the real one than the gap without."], "values": {"mean_charges_e": {"Na": 0.86, "Tl": 0.58, "Ag": 0.43, "I": -0.67}, "charges_of_unlike_sites_e": {"I1": -0.72, "I2": -0.65}, "mean_basin_volumes_Å3": {"Na": 10.2, "Tl": 33.3, "Ag": 22.2, "I": 49.5}}, "structure": {"cell": {"a": 9.197, "c": 23.811}, "sites": [["Na", "9d", 0.5, 0, 0.5], ["Tl", "3a", 0, 0, 0], ["Tl", "9e", 0.5, 0, 0], ["Ag", "3b", 0, 0, 0.5], ["I", "6c", 0, 0, 0.2407], ["I", "18h", 0.1627, 0.8373, 0.5725]], "relaxed_in": "r²SCAN+rVV10", "starting_structure": "a calculated one from the Alexandria database"}, "ground_state": {"method": "r²SCAN+rVV10", "program": "our DFT code", "energy_above_hull_meV_per_atom": 33, "magnetic_order": "none"}, "run_times": {"this_property": ["Our DFT code, r²SCAN+rVV10 single point with Bader charges (16 atoms, 4×4×4 k-mesh): 1.9 min on 4 vCPUs (Intel Xeon)."]}}